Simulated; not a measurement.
{"formula": "BaNiIr2", "space_group": "R-3m", "property": "optical response and colour of a metal", "method": {"name": "r²SCAN", "program": "dft", "known_error": "In our tests on 21 metals, its reflectance near 633 nm missed the measured one by 4 percentage points in the median, but by 19 to 28 in copper, TiN and AuAl₂, and in an earlier test by 38 in VN."}, "notes": ["The spectrum is that of independent particles, without local fields or spin–orbit coupling. The free electrons' damping isn't calculated, but taken as 0.1 eV. The transitions between bands are smeared by 0.1 eV, and their lifetimes, which would smooth peaks and dips, are left out.", "A reflectance is a flat surface's at normal incidence, and the colour is that of its mirror reflection in daylight. They and ε are means over polarisations. The film is free-standing and has that mean ε, and the sunlight is AM1.5G. The sphere is far smaller than the wavelength, and a value for a range is a mean over photon energy.", "These are the figures of the magnetic order that is given, and can change much with that order. The plasma energy and colour can be far off if the moments are false.", "The lowest plasmon is taken as the first energy at which ε₁ rises through zero with an ε₂ under 2, or under 5 if that zero is sharp. The strongest peak of energy loss can lie far higher. Over 8 eV ε₁ often grazes zero, so the plasmon can be many eV wide, and another zero could have counted. Its energy hasn't been tested against measurement.", "The remaining notes are on the crystal's structure and ground state.", "r²SCAN can give a metal moments that are too large, or that the real one lacks, and can choose the wrong order."], "caution": "The crystal's structure or ground state is in some doubt; see the notes after the results.", "structure": {"cell": {"a": 4.336, "c": 16.912}, "sites": [["Ba", "3a", 0, 0, 0], ["Ni", "3b", 0, 0, 0.5], ["Ir", "6c", 0, 0, 0.1788]], "relaxed_in": "r²SCAN", "starting_structure": "a calculated one from the Alexandria database"}, "values": {"unscreened_plasma_energy_of_free_electrons_eV": 2.89, "least_unscreened_plasma_energy_over_polarisations_eV": 0.44, "polarisation_of_plasmon_and_onset": "across c", "lowest_plasmon_eV": 9.25, "interband_onset_eV": null, "reflectance_percent": {"450 nm": 55, "550 nm": 56, "633 nm": 57, "650 nm": 59}, "permittivity_at_633_nm": {"ε1": -2.8, "ε2": 16}, "interband_ε2": {"0.5 eV": 32, "0.75 eV": 36, "1 eV": 46, "1.25 eV": 32, "1.5 eV": 30, "2 eV": 16, "3 eV": 9.9, "5 eV": 7.3}, "plasmonic_quality_−ε1/ε2_at_633_nm": 0.17, "colour_CIELAB": {"L*": 79, "a*": -1, "b*": 0, "C*": 1}, "sunlight_absorbed_by_an_opaque_piece_percent": 43, "daylight_through_a_10_nm_film_percent": 26, "width_of_hyperbolic_range_eV": 0.0, "absorption_of_a_small_sphere_in_water_um2_per_um3": {"400 to 700 nm": 13, "700 to 1350 nm": 2.7}, "mean_interband_ε2_from_800_to_2500_nm": 35}, "ground_state": {"method": "r²SCAN", "program": "dft", "energy_above_hull_meV_per_atom": 102, "magnetic_order": "antiferromagnetic", "kind_of_order_is_decided_in_this_method": false}, "notes_on_the_results": {"notes": ["The free electrons' plasma energy is 2.89 eV (3.5 across c and 0.4 along c). The plasmon is given for light polarised across c, where the crystal conducts best. That polarisation's ε₁ first rises through zero at 0.56 eV, but with an ε₂ of 50 that is too damped to count as a plasmon. The lowest zero that is sharp, or has little loss, is the plasmon at 9.25 eV.", "Up to 8 eV, the mean ε₂ of the transitions between bands has a local peak of 46 at 1.0 eV. For light polarised across c, the ε₂ of the transitions between bands is already over 1 at 0.3 eV, the lowest energy that is looked at, so no onset is given. A clear window, in which it stays under 1 just above the plasmon, is looked for only where the plasmon lies under 5 eV.", "At 633 nm, by axis, ε is −11 + 20i across c and 15 + 8.0i along c. Depending on the polarisation, it reflects 67% across c and 38% along c, a contrast of 28 points by the unrounded values.", "The absorption of a small sphere of it in water has no strong, clear peak between 0.5 and 5 eV, but rises to 87 μm² per μm³ by 5 eV. The sphere's plasmon needs ε₁ near −3.5 and a small ε₂.", "From 1.04 eV to 4.96 eV, ε₁ is negative for one polarisation and positive for another, and that is the widest of several such stretches. But to count as hyperbolic it has to be larger in size than ε₂ in both, and no such range is 0.05 eV wide. Within that stretch it comes nearest at 2.60 eV, where ε is −10 + 14i across c and 11 + 10i along c.", "The remaining notes are on the crystal's structure and ground state.", "Another structure of this formula, one from Alexandria in space group R3m, lies 37 meV per atom below the crystal.", "The magnetic order is undecided, since the lowest states are too close to rank with confidence."]}, "run_times": {"this_property": ["r²SCAN single point with independent-particle optics (8 atoms, 1,568 k-points, 156 bands, k·p interpolation between the k-points, spin-polarised): 93 s on 16 vCPUs (AMD EPYC)."]}}